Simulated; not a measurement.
{"formula": "CaTa2N4", "space_group": "Cmcm", "property": "relaxed structure and formation energy", "method": {"name": "r²SCAN", "program": "dft", "known_error": "On compounds other than oxides and halides in our tests, it missed measured formation enthalpies by 0.06 eV per atom and volumes by 1.6% on average. Its competing phases and elements may have used any of our builds. Put on one zero, their energies agreed within 0.13 meV per atom in nine of ten, but about one magnetic run in fifty ended in another state."}, "notes": ["The values with spin–orbit coupling rest on a further run, with no atom moved. All the others leave it out.", "The hull is built from a list of measured and predicted phases of these elements, in the same method. Most of those were relaxed by a learned potential and then loosely by DFT, which in a few left the potential's cell as it was.", "In our tests the cohesive energies of 22 transition metals missed by 0.4 eV per atom on average, and a compound carries its elements' errors in proportion.", "A label such as N1 counts that element's sites, in the structure's order.", "The formation energy is relative to fcc Ca, bcc Ta and N₂ molecules.", "Our list of phases has no other structure of this formula, so none was compared."], "caution": "Some of these results are doubtful; see the notes after them.", "values": {"formation_energy_eV_per_atom": -1.394, "energy_above_hull_meV_per_atom": 0, "cohesive_energy_eV_per_atom": 6.7, "band_gap_eV": 0.64, "gap_is_direct": false, "least_direct_gap_eV": 1.11, "density_g_per_cm3": 9.14, "volume_Å3_per_atom": 11.88, "magnetic_order": "none", "formation_energy_with_spin_orbit_eV_per_atom": -1.389, "band_gap_with_spin_orbit_eV": 0.64, "least_direct_gap_with_spin_orbit_eV": 1.11, "dimensions_of_bonding": 3, "is_polar": false, "nearest_neighbours_Å": {"Ta–N": 1.97, "Ca–N": 2.35}, "neighbours": {"Ca": "8 N (2 at 2.35, 4 at 2.53 and 2 at 2.86 Å) [1 more N at 3.37 Å]", "Ta": "6 N at 1.97 to 2.24 Å, 6 Ta at 3.09 to 3.64 Å and 3 Ca (1 at 3.19 and 2 at 3.47 Å) [TaN₆ octahedron, uneven bonds, angles 80 to 99°]", "N1": "4 Ta at 2.22 Å and 2 Ca at 2.86 Å", "N2": "2 Ta at 1.97 Å (136° apart) and 2 Ca at 2.35 Å", "N3": "3 Ta (2 at 2.03 and 1 at 2.24 Å) and 2 Ca at 2.53 Å"}, "shortest_distances_of_other_pairs_Å": {"Ca–Ca": 3.09}, "lowest_mixture_of_other_formulas": [{"formula": "Ta3N5", "space_group": "Cmcm", "share_of_atoms": 0.571, "formation_energy_eV_per_atom": -1.274, "structure_is_from": "the Materials Project"}, {"formula": "Ca2TaN3", "space_group": "Cmc2_1", "share_of_atoms": 0.429, "formation_energy_eV_per_atom": -1.48, "structure_is_by_analogy": true}], "energy_above_that_mixture_meV_per_atom": -32}, "structure": {"cell": {"a": 3.086, "b": 10.281, "c": 10.485}, "sites": [["Ca", "4c", 0, 0.1107, 0.25], ["Ta", "8f", 0, 0.366, 0.0762], ["N", "4a", 0, 0, 0], ["N", "4c", 0, 0.4381, 0.25], ["N", "8f", 0, 0.258, 0.6088]], "relaxed_in": "r²SCAN", "before_relaxation": {"source": "a calculated one from the Open Quantum Materials Database", "space_group": "Cmcm", "cell": {"a": 3.092, "b": 10.28, "c": 10.487}, "sites": [["Ca", "4c", 0, 0.1107, 0.25], ["Ta", "8f", 0, 0.3662, 0.0755], ["N", "4a", 0, 0, 0], ["N", "4c", 0, 0.4389, 0.25], ["N", "8f", 0, 0.2591, 0.6099]]}}, "notes_on_the_results": {"notes": ["A learned potential took the relaxation's first steps, and DFT finished it. Its relaxation looked for no distortion of lower symmetry, except any that an order of spins or orbitals brings. A separate calculation of its harmonic phonons, in the same method, gave an imaginary mode. That may mean that the crystal would distort at 0 K. These values are for the structure as given.", "With a gap as narrow as this crystal's, r²SCAN can put the wrong valley lowest, as it does in Ge.", "Through its 8 N, Ca shares faces with 2 Ca, edges with 10 Ta, and corners with 2 Ca and 4 Ta. Through its 6 N, Ta shares edges with 5 Ca and 5 Ta, and corners with 2 Ca and 3 Ta (Ta–N–Ta 136 to 180°).", "The relaxed crystal is itself among the listed phases, one from OQMD.", "No moments survive from a start with parallel spins.", "The band gap is indirect, from Γ to the zone-boundary point k = (0, 1, 0). The least direct gap lies at a point near k = (0, 0.78, 0.22). Here k is in the reciprocal axes of the conventional cell.", "At its size, the gap in r²SCAN is typically 20 to 40% too narrow, by our tests, and can be under half the real one."]}, "run_times": {"relaxation_and_ground_state": ["The learned potential PET-MAD, first guess at the structure, which DFT may not use (14 atoms): 11 s on 4 vCPUs (AMD EPYC).", "r²SCAN single point, 4 runs (14 atoms): from 9 s (80 k-points) to 18 s (320 k-points) on 4 vCPUs (AMD EPYC), summing to 57 s.", "r²SCAN relaxation (14 atoms, 180 k-points, 7 steps): 17 s on 16 vCPUs (AMD EPYC).", "r²SCAN single point with band energies (14 atoms, 180 k-points, bands at 150 k-points): 13 s on 16 vCPUs (AMD EPYC).", "r²SCAN single point with band energies (14 atoms, 180 k-points, bands at 26 k-points): 15 s on 4 vCPUs (AMD EPYC).", "r²SCAN+SOC single point with band energies (14 atoms, 80 k-points, bands at 13 k-points): 13 s on 16 vCPUs (AMD EPYC).", "Together these used 17 vCPU-minutes."]}}